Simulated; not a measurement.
{"formula": "LaPtAg", "space_group": "Pnma", "property": "relaxed structure and formation energy", "method": {"name": "r²SCAN", "program": "our DFT code", "known_error": "On alloys and other crystals with few anions or none in our tests, it missed measured formation enthalpies by 0.05 eV per atom and volumes by 1.5% on average. Its competing phases and elements may have used any of our builds. Put on one zero, their energies agreed within 0.13 meV per atom in nine of ten, but about one magnetic run in fifty ended in another state."}, "notes": ["A learned potential took the relaxation's first steps, and DFT finished it. No distortion of lower symmetry was looked for, except any that an order of spins or orbitals brings, so the crystal may be unstable against one.", "The values with spin–orbit coupling rest on a further run, with no atom moved. All the others leave it out. In our tests on six compounds, our DFT code and VASP differed by 0.01 eV per atom on average in the coupling's effect on the formation energy.", "The hull is built from a list of measured and predicted phases of these elements, in the same method. Most of those were relaxed by a learned potential and then loosely by DFT, which in a few left the potential's cell as it was.", "In our tests the cohesive energies of 22 transition metals missed by 0.4 eV per atom on average, and a compound carries its elements' errors in proportion.", "The states at the Fermi level are averaged over about 0.1 eV.", "The formation energy is relative to double hcp La, fcc Pt and fcc Ag."], "caution": "Some of these results are doubtful; see the notes after them.", "values": {"formation_energy_eV_per_atom": -0.852, "energy_above_hull_meV_per_atom": 0, "cohesive_energy_eV_per_atom": 5.01, "band_gap_eV": 0.0, "states_at_fermi_level_per_eV_per_atom": 0.44, "unenhanced_sommerfeld_coefficient_mJ_per_K2_per_mol_of_atoms": 1.03, "density_g_per_cm3": 10.78, "volume_Å3_per_atom": 22.69, "magnetic_order": "none", "formation_energy_with_spin_orbit_eV_per_atom": -0.822, "band_gap_with_spin_orbit_eV": 0.0, "states_at_fermi_level_with_spin_orbit_per_eV_per_atom": 0.43, "dimensions_of_bonding": 3, "is_polar": false, "nearest_neighbours_Å": {"Pt–Ag": 2.88, "La–Pt": 3.02}, "neighbours": {"La": "5 Pt (2 at 3.02, 1 at 3.06 and 2 at 3.08 Å), 5 Ag (1 at 3.31, 2 at 3.35 and 2 at 3.36 Å) and 4 La (2 at 3.85 and 2 at 3.99 Å) [1 more Ag at 3.87 Å]", "Pt": "4 Ag (2 at 2.88, 1 at 2.89 and 1 at 2.94 Å) and 5 La (2 at 3.02, 1 at 3.06 and 2 at 3.08 Å)", "Ag": "4 Pt (2 at 2.88, 1 at 2.89 and 1 at 2.94 Å), 2 Ag at 2.93 Å and 5 La (1 at 3.31, 2 at 3.35 and 2 at 3.36 Å)"}, "lowest_mixture_of_other_formulas": [{"formula": "LaPt", "space_group": "Cmcm", "share_of_atoms": 0.667, "formation_energy_eV_per_atom": -1.273, "structure_is_from": "the Materials Project"}, {"formula": "Ag", "share_of_atoms": 0.333}], "energy_above_that_mixture_meV_per_atom": -3}, "structure": {"cell": {"a": 7.363, "b": 4.188, "c": 8.829}, "sites": [["La", "4c", 0.0574, 0.25, 0.1863], ["Pt", "4c", 0.2306, 0.25, 0.8718], ["Ag", "4c", 0.1208, 0.25, 0.5579]], "relaxed_in": "r²SCAN", "before_relaxation": {"source": "a guess, made by putting other elements into another crystal's structure, and relaxing or resizing it with learned potentials", "space_group": "Pnma", "cell": {"a": 7.351, "b": 4.184, "c": 8.77}, "sites": [["La", "4c", 0.0623, 0.25, 0.1852], ["Pt", "4c", 0.2318, 0.25, 0.8724], ["Ag", "4c", 0.1178, 0.25, 0.5568]]}}, "notes_on_the_results": {"notes": ["Learned potentials relaxed some other structures of this formula and put them higher, and DFT didn't calculate them, so one may still be lower. The nearest is in space group Cmcm, and is estimated to lie about 40 meV per atom higher.", "The relaxed crystal is itself among the listed phases, one built by analogy with a form of LaPtGa.", "No lower state came from starting with parallel spins."]}, "run_times": {"relaxation_and_ground_state": ["The learned potential PET-MAD, first guess at the structure, which DFT may not use (12 atoms): 16 s on 4 vCPUs (AMD EPYC).", "Our DFT code, r²SCAN single point, 4 runs (12 atoms): from 16 s (112 k-points, light settings) to 23 s (112 k-points, spin-polarised, light settings) on 4 vCPUs (AMD EPYC), summing to 80 s.", "Our DFT code, r²SCAN single point (12 atoms, 320 k-points): 13 s on 16 vCPUs (AMD EPYC).", "Our DFT code, r²SCAN relaxation (12 atoms, 144 k-points, 5 steps): 13 s on 16 vCPUs (AMD EPYC).", "Our DFT code, r²SCAN single point with band energies (12 atoms, 168 k-points, bands at 177 k-points): 17 s on 16 vCPUs (AMD EPYC).", "Our DFT code, r²SCAN single point with density of states (12 atoms, 72 k-points, 576-point k-mesh for the density of states): 13 s on 16 vCPUs (AMD EPYC).", "Our DFT code, r²SCAN+SOC single point with density of states (12 atoms, 72 k-points, 576-point k-mesh for the density of states): 43 s on 16 vCPUs (AMD EPYC).", "Together these used 33 vCPU-minutes."]}}